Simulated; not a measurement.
{"formula": "SrAsH", "space_group": "P2_1/m", "property": "band gap", "method": {"name": "HSE06, without phonons or spin–orbit coupling, but for the values that name the coupling", "program": "dft", "known_error": "In our tests on 150 semiconductors to which it gave 1 to 4 eV, HSE06 missed the measured gap by 0.3 eV on average, and was up to about 1 eV too narrow in ionic ones."}, "notes": ["HSE06's band edges were sought on its k-mesh, at points where the ground state's bands lie at or near their edges, and where its own levels pointed to a narrower gap. So a place that symmetry doesn't fix is usually taken from those bands, and is only rough.", "In our tests on 16 gaps under 4 eV, HSE06 with the coupling was 0.2 eV narrower than measured on average, and it can be 1 eV narrower in an ionic crystal.", "Coordinates of k are in the reciprocal axes of the conventional cell."], "values": {"band_gap_eV": 1.24, "gap_type": "indirect", "valence_top_at": "Γ", "conduction_bottom_at": "near k = (0.5, 0.42, 0)", "least_direct_gap_eV": 1.39, "least_direct_gap_at": "Γ", "band_gap_with_spin_orbit_eV": 1.14}, "structure": {"cell": {"a": 4.382, "b": 4.775, "c": 6.473, "beta": 97.34}, "sites": [["Sr", "2e", 0.2409, 0.25, 0.2534], ["As", "2e", 0.2669, 0.25, 0.7606], ["H", "2e", 0.9634, 0.25, 0.6113]], "relaxed_in": "r²SCAN", "starting_structure": "a calculated one from the Alexandria database"}, "ground_state": {"method": "r²SCAN", "program": "dft", "energy_above_hull_meV_per_atom": 0, "band_gap_eV": 0.91, "magnetic_order": "none"}, "notes_on_the_results": {"notes": ["The gap with spin–orbit coupling is HSE06's, less the 0.10 eV that the coupling takes from the gap in r²SCAN on this structure."]}, "run_times": {"this_property": ["HSE06 single point with band energies (6 atoms, 108 k-points, bands at 1 k-point): 10 s on 16 vCPUs (Intel Xeon).", "r²SCAN+SOC single point with band energies (6 atoms, 72 k-points, with a search for the band edges over many further k-points): 6 s on 16 vCPUs (Intel Xeon).", "Together these used 4.3 vCPU-minutes.", "Of these, the runs added for a study of the band edges with spin–orbit coupling (methods run: r²SCAN+SOC) used 96 vCPU-seconds.", "A calculation may also rest on runs that weren't added for it."]}}